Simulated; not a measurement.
{"series": "Selective deposition: Ru(EtCp)₂ [bis(ethylcyclopentadienyl)ruthenium], after each inhibitor, on two surfaces. The first is bare Ru(0001), and the second is amorphous Al₂O₃ with 7.2 OH per nm²", "what_changes": "the inhibitor", "about": "These values are gathered from the members' own records, and the series may have further members that aren't given here. A pair of members is compared in the methods that have both. The methods disagree on it if two put it in opposite orders, each by more than any stated margin, and it's otherwise too close to tell if one is within that margin. Signs are counted likewise. A percentage is null where the mean size is within the margin. Agreement between methods doesn't show that they're right.", "quantities": [{"quantity": "the inhibitor's binding energy on the first clean surface less that on the second, in eV, which is negative where the first binds it more strongly", "methods_and_checks": ["Plane-wave PAW DFT, on periodic slabs. Learned potentials quenched any glass and proposed the poses and paths, and r²SCAN+rVV10 refined the lowest, so it gives the structures, bond lengths and charges. The other functionals' energies are single points on those structures, with hybrids only where the slab has a gap. A lower pose or path may exist, and only a few sorts of first reaction were searched. This method's transition states missed our check against measurements: r²SCAN+rVV10 put 18 of 19, mostly of small molecules on silicon and metals, lower against the gas than experiments do, and was off by 0.38 eV on average (76% of their mean size, or 3.7 decades in a rate at 250 °C), and rev-vdW-DF2 by 0.30 eV (59%). A second check judged r²SCAN+rVV10's mean errors by pass marks that we fixed beforehand. Its measurements are mostly of small molecules, and its desorptions mostly of weakly bound ones, near 200 K. The 55 free-energy barriers to desorption from metals were 22% off, mostly too high, which passes, but is no better than guessing one value for all (rev-vdW-DF2 was 30% off, mostly too low, and misses). Without Au and Ag r²SCAN+rVV10's error is 32%, which would miss. The 31 on bare oxides and graphite were 18% off, which passes (rev-vdW-DF2 was 29% off, and misses). The 20 prefactors of desorption were 1.5 decades off, mostly too high, which only just passes, but is no better than guessing one value for all. The 16 free-energy barriers to a first reaction on metals were 26% off, mostly too low, which misses (rev-vdW-DF2 was 26% off, mostly too low, and misses). The 14 free-energy barriers to a layer's decomposition on metals were 51% off, mostly too high, which misses, and is no better than guessing one value for all (rev-vdW-DF2 was 50% off, and misses). The worst was four times too high, in a perfect layer that left its fragments no free site, and 3 more layers gave no value. The 10 chances that a precursor reacts at a collision were 4.2 decades off, too high in 8, which misses, and is no better than guessing one value for all (rev-vdW-DF2 was 4.0 decades off, too high in 8, and misses). About half of those references are our estimates from the dose that saturates a face, whereas the calculation is for its best site. The 12 chances that H₂ or CH₄ reacts at a collision with a metal were 1.6 decades off, too high in 12, which passes (rev-vdW-DF2 was 1.0 decades off, too high in 10, and passes). The 43 full layers' densities were 27% off, which misses. On metals the outcome was right for 42 of 43 molecules that react on heating, and 18 of 27 that leave whole, which misses. Another 5 of its slowest cases hadn't ended. No rate was checked for a precursor of Mo, Ru or Hf, on a native oxide, or for any precursor on a layer. These are calculated steps on ideal slabs, and no forecast of whether or where a film grows, even where the methods agree. A rule that we built on such steps called 22 of 50 published cases of selective deposition rightly (44%), where always saying “no selectivity” gets 25."], "members": [{"member": "BuPO₃H₂ [butylphosphonic acid]", "r²SCAN+rVV10": 0.83, "rev-vdW-DF2": 0.94, "optB88-vdW": 1.04}, {"member": "EtOH [ethanol]", "r²SCAN+rVV10": 0.17, "rev-vdW-DF2": 0.22, "optB88-vdW": 0.32}, {"member": "Hacac [acetylacetone (enol)]", "r²SCAN+rVV10": -0.73, "rev-vdW-DF2": -0.39, "optB88-vdW": 0.0}, {"member": "SiMe₂(NMe₂)₂ [bis(dimethylamino)dimethylsilane]", "r²SCAN+rVV10": -0.67, "rev-vdW-DF2": -0.36, "optB88-vdW": -0.09}, {"member": "SiMe₃(NMe₂) [(dimethylamino)trimethylsilane]", "r²SCAN+rVV10": -0.27, "rev-vdW-DF2": -0.06, "optB88-vdW": 0.12}, {"member": "aniline", "r²SCAN+rVV10": -2.03, "rev-vdW-DF2": -1.7, "optB88-vdW": -1.22}, {"member": "hexyne [3-hexyne]", "note": "Its binding on Al₂O₃ has these doubts. One of the face's protons moved to, or well towards, another atom under the bound molecule. The binding includes that, and no barrier to it was searched for.", "r²SCAN+rVV10": -2.73, "rev-vdW-DF2": -2.5, "optB88-vdW": -2.14}, {"member": "pyridine", "note": "Its binding on Al₂O₃ has these doubts. One of the face's protons moved to, or well towards, another atom under the bound molecule. The binding includes that, and no barrier to it was searched for.", "r²SCAN+rVV10": -1.32, "rev-vdW-DF2": -1.05, "optB88-vdW": -0.66}]}]}